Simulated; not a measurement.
{"formula": "Ag5AsSe4", "space_group": "P1", "property": "band gap", "method": {"name": "HSE06, without phonons or spin–orbit coupling, but for the values that name the coupling", "program": "dft", "known_error": "In our tests on 80 compounds of Cu or Ag, HSE06 missed the measured gap by 0.35 eV on average, and was usually too narrow."}, "notes": ["Coordinates of k are in the reciprocal axes of the conventional cell."], "caution": "The crystal's structure or ground state is in some doubt; see the notes after the results.", "values": {"band_gap_eV": 1.54, "gap_type": "direct", "valence_top_at": "zone-boundary point k = (0, 0.5, 0)", "conduction_bottom_at": "zone-boundary point k = (0, 0.5, 0)", "least_direct_gap_eV": 1.54, "band_gap_with_spin_orbit_eV": 1.52}, "structure": {"cell": {"a": 4.361, "b": 6.647, "c": 7.8, "alpha": 94.12, "beta": 91.54, "gamma": 80.26}, "sites": [["Ag", "1a", 0, 0, 0], ["Ag", "1a", -0.3231, 0.2963, 0.6479], ["Ag", "1a", 0.2505, 0.983, 0.6653], ["Ag", "1a", 1.1072, 0.5625, 0.8159], ["Ag", "1a", 0.4352, -0.0041, 0.2994], ["As", "1a", 0.1121, 0.5599, 0.3138], ["Se", "1a", -0.0777, 0.2426, 0.3501], ["Se", "1a", 0.4154, 0.2237, 0.9179], ["Se", "1a", 0.8449, 0.7511, 0.5593], ["Se", "1a", 0.7465, 0.7, 0.0988]], "relaxed_in": "r²SCAN+rVV10", "starting_structure": "a calculated one from the Alexandria database"}, "ground_state": {"method": "r²SCAN+rVV10", "program": "dft", "energy_above_hull_meV_per_atom": 28, "band_gap_eV": 1.06, "magnetic_order": "none"}, "notes_on_the_results": {"notes": ["The gap with spin–orbit coupling is HSE06's, less the 0.02 eV that the coupling takes from the gap in r²SCAN on this structure.", "The remaining notes are on the crystal's structure and ground state.", "The crystal's relaxation moved far from the starting structure."]}, "run_times": {"this_property": ["HSE06 single point with band energies (10 atoms, 72 k-points, bands at 6 k-points): 73 s on 16 vCPUs (AMD EPYC).", "r²SCAN single point (10 atoms, 48 k-points): 17 s on 4 vCPUs (AMD EPYC).", "r²SCAN single point (10 atoms, 180 k-points): 20 s on 16 vCPUs (AMD EPYC).", "r²SCAN single point with band energies (10 atoms, 48 k-points, bands at 154 k-points): 18 s on 16 vCPUs (AMD EPYC).", "r²SCAN single point with band energies, 3 runs (10 atoms, 48 k-points): from 20 s (bands at 15 k-points) to 31 s (bands at 44 k-points) on 4 vCPUs (AMD EPYC), summing to 78 s.", "r²SCAN+SOC single point with band energies (10 atoms, 48 k-points, with a search for the band edges over many further k-points): 79 s on 16 vCPUs (AMD EPYC).", "Together these used 57 vCPU-minutes.", "Of these, the runs added for a study of the band edges with spin–orbit coupling (methods run: r²SCAN, r²SCAN+SOC) used 38 vCPU-minutes.", "A calculation may also rest on runs that weren't added for it."]}}